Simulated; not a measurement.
{"formula": "Ba3SrIn", "space_group": "C2/m", "property": "a calculation that gave no result", "of": {"calculation": "the analysis of the shells"}, "method": {"name": "the analysis of the shells, for the crystal as relaxed in r²SCAN", "program": "dft"}, "caution": "The crystal's structure or ground state is in some doubt; see the notes after the results.", "structure": {"cell": {"a": 23.221, "b": 4.368, "c": 10.845, "beta": 105.06}, "sites": [["Ba", "4i", 0.0032, 0, 0.1785], ["Ba", "4i", 0.1765, 0, 0.8859], ["Ba", "4i", 0.1948, 0, 0.2984], ["Sr", "4i", 0.4068, 0, 0.459], ["In", "4i", 0.3936, 0, 0.9395]], "relaxed_in": "r²SCAN", "starting_structure": "a calculated one from the Alexandria database"}, "ground_state": {"method": "r²SCAN", "program": "dft", "energy_above_hull_meV_per_atom": 35, "magnetic_order": "antiferromagnetic"}, "notes_on_the_results": {"notes": ["The DFT code has no result, since this run didn't finish.", "The remaining notes are on the crystal's structure and ground state.", "Only some starts reach its moments, and DFT often gives such a metal moments that the real one lacks, so this one's may not be real."]}, "run_times": {"this_calculation": ["r²SCAN single point with density of states, 2 runs (20 atoms, 8×8×8 k-mesh, 15×15×15 k-mesh for the density of states, spin-polarised): 61 min each on 32 vCPUs (AMD EPYC).", "r²SCAN single point with density of states, out of memory (20 atoms, 13×13×13 k-mesh, 15×15×15 k-mesh for the density of states, spin-polarised): 53 s on 32 vCPUs (Intel Xeon).", "Together these used 66 vCPU-hours."]}}